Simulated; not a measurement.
{"formula": "AgScO2", "space_group": "R-3m", "property": "relaxed structure and formation energy", "method": {"name": "r²SCAN", "program": "dft", "known_error": "On oxides and halides in our tests, it missed measured formation enthalpies by 0.07 eV per atom and volumes by 1% on average. Its competing phases and elements may have used any of our builds. Put on one zero, their energies agreed within 0.13 meV per atom in nine of ten, but about one magnetic run in fifty ended in another state."}, "notes": ["A learned potential took the relaxation's first steps, and DFT finished it. No distortion of lower symmetry was looked for, except any that an order of spins or orbitals brings, so the crystal may be unstable against one.", "The hull is built from a list of measured and predicted phases of these elements, in the same method. Most of those were relaxed by a learned potential and then loosely by DFT, which in a few left the potential's cell as it was.", "In our tests the cohesive energies of 22 transition metals missed by 0.4 eV per atom on average, and a compound carries its elements' errors in proportion.", "The formation energy is relative to fcc Ag, hcp Sc (ferromagnetic in r²SCAN, unlike the real metal; the moments lower that metal by about 40 meV per Sc atom) and O₂ molecules.", "r²SCAN puts Cu's and Ag's filled d levels too high, so such a compound's gap is typically 0.8 to 1.5 eV too narrow, and can close."], "values": {"formation_energy_eV_per_atom": -2.498, "energy_above_hull_meV_per_atom": 0, "cohesive_energy_eV_per_atom": 5.64, "band_gap_eV": 2.52, "gap_is_direct": false, "least_direct_gap_eV": 3.26, "density_g_per_cm3": 5.57, "volume_Å3_per_atom": 13.78, "magnetic_order": "none", "dimensions_of_bonding": 3, "is_polar": false, "nearest_neighbours_Å": {"Ag–O": 2.08, "Sc–O": 2.11}, "neighbours": {"Ag": "2 O at 2.08 Å (180° apart)", "Sc": "6 O at 2.11 Å [ScO₆ octahedron, angles 82 to 98°]", "O": "1 Ag at 2.08 Å and 3 Sc at 2.11 Å"}, "shortest_distances_of_other_pairs_Å": {"Ag–Ag": 3.2, "Sc–Sc": 3.2, "Ag–Sc": 3.61}, "lowest_mixture_of_other_formulas": [{"formula": "Sc2O3", "space_group": "Ia-3", "share_of_atoms": 0.625, "formation_energy_eV_per_atom": -3.857, "structure_is_from": "the Materials Project"}, {"formula": "Ag2O", "space_group": "Pn-3m", "share_of_atoms": 0.375, "formation_energy_eV_per_atom": -0.148, "structure_is_from": "the Materials Project"}], "energy_above_that_mixture_meV_per_atom": -32}, "measured": ["Measured: optical gap 3.8 eV (powder, diffuse reflectance)."], "structure": {"cell": {"a": 3.204, "c": 18.604}, "sites": [["Ag", "3a", 0, 0, 0], ["Sc", "3b", 0, 0, 0.5], ["O", "6c", 0, 0, 0.1116]], "relaxed_in": "r²SCAN", "before_relaxation": {"source": "a calculated one from the Materials Project", "space_group": "R-3m", "cell": {"a": 3.213, "c": 18.604}, "sites": [["Ag", "3a", 0, 0, 0], ["Sc", "3b", 0, 0, 0.5], ["O", "6c", 0, 0, 0.1114]]}}, "notes_on_the_results": {"notes": ["Through its 6 O, Sc shares edges with 6 Sc. That count leaves out Ag.", "Another structure of this formula, one from the Materials Project in space group P6_3/mmc, is level with the crystal, and has nearly the same volume.", "The relaxed crystal is itself among the listed phases, one from the Materials Project, and the Materials Project or the COD lists a sample in its space group.", "No moments survive from a start with parallel spins.", "The band gap is indirect, from the zone-boundary point k = (0.5, 0, 0.5) to Γ. The least direct gap lies at the zone-boundary point k = (0.5, 0, 0.5). Here k is in the reciprocal axes of the conventional cell."]}, "run_times": {"relaxation_and_ground_state": ["r²SCAN single point, 2 runs (4 atoms): 8 s (196 k-points, spin-polarised) and 8 s (722 k-points) on 4 vCPUs (AMD EPYC).", "r²SCAN relaxation (4 atoms, 196 k-points, 5 steps): 7 s on 4 vCPUs (AMD EPYC).", "r²SCAN single point with band energies, 2 runs (4 atoms, 196 k-points): 7 s (bands at 151 k-points) and 7 s (bands at 33 k-points) on 4 vCPUs (AMD EPYC).", "Together these used 2.5 vCPU-minutes."]}}